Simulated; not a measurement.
{"formula": "ZnSiAs2", "space_group": "I-42d", "property": "relaxed structure and ground state", "method": {"name": "revPBE+D3", "program": "dft", "in_general": "The crystal is relaxed with density functional theory in a plane-wave PAW code, using revPBE+D3, with spin. That is revPBE, a GGA functional, with the D3(BJ) correction for dispersion forces. DFT starts from a learned potential's guess (PET-MAD or PET-OMat) where that lies near the starting structure, and from the starting structure too where the guess goes far. A few collinear magnetic orders are tried wherever a moment survives, and the relaxation keeps the starting symmetry unless such an order lowers it. All this is at 0 K, for perfectly ordered crystals, without zero-point energy, spin–orbit coupling or a Hubbard U."}, "values": {"volume_Å3_per_atom": 20.93, "density_g_per_cm3": 4.83, "formation_energy_eV_per_atom": -0.12, "band_gap_eV": 1.13, "least_direct_gap_eV": 1.13, "magnetic_order": "none"}, "structure": {"cell": {"a": 5.562, "c": 10.822}, "sites": [["Zn", "4a", 0, 0, 0], ["Si", "4b", 0, 0, 0.5], ["As", "8d", 0.262, 0.25, 0.125]], "relaxed_in": "revPBE+D3", "starting_structure": "a calculated one from the Materials Project", "before_relaxation": {"space_group": "I-42d", "cell": {"a": 5.607, "c": 10.939}, "sites": [["Zn", "4a", 0, 0, 0], ["Si", "4b", 0, 0, 0.5], ["As", "8d", 0.2628, 0.25, 0.125]]}}, "notes_on_the_results": {"notes": ["Relaxed ZnSiAs₂: space group I-42d, 8 atoms in the primitive cell, 20.93 Å³ per atom, 4.83 g/cm³", "Neighbours: Zn has 4 As at 2.43 Å [ZnAs₄ tetrahedron]. Si has 4 As at 2.35 Å [SiAs₄ tetrahedron]. As has 2 Si at 2.35 Å and 2 Zn at 2.43 Å. The shortest Zn–Zn distance is 3.88 Å, Zn–Si 3.88 Å and Si–Si 3.88 Å.", "Formation energy: −0.120 eV per atom, from hcp Zn (space group P6_3/mmc), Si (space group Fd-3m) and grey As (space group R-3m).", "Magnetism: no moments survive from a start with parallel spins.", "Band gap (revPBE+D3): 1.13 eV, direct, at Γ."]}, "run_times": {"this_calculation": ["revPBE+D3 single point, 2 runs (8 atoms): 6 s (245 k-points) and 11 s (75 k-points, spin-polarised) on 4 vCPUs (AMD EPYC).", "revPBE+D3 relaxation (8 atoms, 75 k-points, 4 steps): 17 s on 4 vCPUs (Intel Xeon).", "revPBE+D3 single point with band energies, 2 runs (8 atoms, 75 k-points): 5 s (bands at 23 k-points) and 9 s (bands at 61 k-points) on 4 vCPUs (AMD EPYC).", "s-dftd3, D3 dispersion energies at several volumes (8 atoms): 1 s on 4 vCPUs (AMD EPYC).", "Together these used 3.3 vCPU-minutes."]}}